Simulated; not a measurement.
{"property": "core-level binding energies and their shifts (XPS)", "surface": "Si(100)-(2×1), with one NH₂ and one H on each dimer, and every NH₂ on the same side of the row", "species": "Si2Cl6 (hexachlorodisilane), adsorbed whole. 1 of its Si is bonded to 1 N of the surface.", "structure_from": "r²SCAN+rVV10 in our DFT code relaxed it, after a search with a learned potential. It's the lowest structure found in which the adsorbate stays whole, and its reactions, which may lead lower, weren't searched for. In that functional it lies at -0.64 eV from the clean slab and the free adsorbate.", "series": ["Core levels after adsorption of Si2Cl6 on Si(100), changing how the surface is ended"], "slab": "The slab was cut from the bulk crystal, with 7 atomic layers and an H-capped back. The lowest 2 layers and their H are held. The top's arrangement is the lowest in DFT of several that annealing with the learned potential PET-MAD-S proposed. Here its cell has 58 Si, 28 H, 4 N and 6 Cl in all, on 1.18 nm², which makes 0.85 of the added species per nm².", "definition": "A binding energy is the energy that takes one electron out of that atom's core shell, with the other electrons relaxed and the nuclei held, as in the main line of an X-ray photoelectron spectrum (XPS). It counts from the clean face's vacuum level, with the substrate's own lines held where they are on the clean face, as spectra are aligned in practice. A measured spectrum counts from the sample's Fermi level, and so lies several eV lower, so it's the distances between the lines here, the substrate's included, that compare with one. A shift is this line less the other, so that a positive one is a higher binding energy. Its initial-state part is the change in the depth of the shell's Kohn–Sham level without a hole, and its final-state part is the rest, which is negative where the hole is better screened. Satellites, multiplets and vibrations are left out.", "method": "Plane-wave PAW DFT in VASP 6.6.1, in r²SCAN, HSE06 and PBEsol, all on that one structure, with a cutoff of 450 eV, real-space projectors, Gaussian smearing of 0.05 eV, a shifted 2×2 mesh, and the Coulomb kernel cut off across the vacuum. The PAW files are Si_GW, H, N_GW and Cl_GW. Each energy is the difference of two self-consistent total energies, with and without the hole (ΔSCF). The hole is spherical and has no spin, and the rest of the core is frozen. The runs have no spin. The electron leaves the slab. Our own classical correction turns the thin slab, with a hole in every cell, into a thick solid with one hole. It treats the hole as a charge in a layered dielectric (after Komsa and Pasquarello, Phys. Rev. Lett. 110, 095505, 2013), whose permittivity is the slab's own answer to a field in r²SCAN. With a hole the bands' fillings are held, with few or no empty bands, so VASP's warnings of too few bands and of their order are expected. The energy is minimised until a step gains under 3 meV, or for at most 16 steps (twice, if those still gain over 30), in PBEsol from the ground state's orbitals, and then in each other functional from the last one's. That aims at the state which grows out of the ground state, though where the hole pulls an empty level down, electrons can drift into it. HSE06 took one point of that mesh, plus r²SCAN's change from there to the whole mesh. Charges are Bader's, from critic2, and count the hole's own. They're only a rough guide to a shift, since a hole makes its atom's basin swell, and the border between two atoms of one element moves easily. So a species' gain of Bader electrons overstates what the hole draws from the slab, most of all where its atom is bonded to the surface. A bond here is a distance within about 0.4 Å of the sum of two covalent radii.", "scale": "The calculation gives only differences, so each functional is made to match one measured line of each element, which no shift depends on: Si 2p3/2 at 107.1 eV in SiH4 gas (our estimate from the 107.3 eV that Ozaki et al., 2016 give for Si 2p, which we take for the doublet's centre); Cl 2p3/2 at 207.39 eV in HCl gas (as given by Beach, 1985); N 1s at 405.52 eV in NH3 gas (as given by Jana and Herbert, 2023).", "known_errors": "Our lab check was on bare and ended faces of Si, Ge, diamond and SiC, small organic molecules on Si and Ge, and bare III–V faces. r²SCAN missed 31 measured shifts between two lines of one element in one sample by 0.12 eV on average, or 25% of their mean size (HSE06 by 0.12 eV and PBEsol by 0.14 eV), and by 0.6 at most, and had the right sign in 24 of the 25 of 0.2 eV or more. It missed 6 distances between lines of unlike elements by 0.17 eV on average, or 0.06% (HSE06 by 0.16 eV and PBEsol by 0.24 eV), and by 0.3 at most. In a change of those from one species or surface to another it missed by 0.23 eV, or 25% of the changes' mean size. That met our own marks. It had no case like this one, with such a species on this sort of substrate, so these values' errors may be larger. On the molecules by which we chose the PAW files, r²SCAN's shifts differed on average from those of all-electron PySCF, whose whole core relaxes, by 0.18 eV for Si (7%; 6 molecules; 0.11 eV in the final-state part alone), 0.09 eV for Cl (3%; 7 molecules; 0.03 eV in the final-state part alone) and 0.04 eV for N (1%; 8 molecules; 0.02 eV in the final-state part alone). In tests on a few insulators and semiconductors, a line moved by 0.03 eV on average and 0.16 at most with the holes twice as far apart, at the same coverage (21 holes, in PBEsol); by 0.03 eV on average and 0.10 at most with a thicker slab (9 holes, in PBEsol); by 0.01 eV on average and 0.08 at most with a finer k-mesh (15 holes, in PBEsol); by 0.03 eV on average and 0.13 at most with a cutoff of 600 eV and exact projectors (9 holes, in r²SCAN). No shift of a surface species from a free molecule was checked against measurements, and such a one also has the error of the face's vacuum level. The lines are for this coverage, and include the field of the species in the other cells. In three PBEsol tests outside metals, a quarter of the coverage moved a line by 0.14 to 0.37 eV, or 14 to 27% of the species' change to the vacuum level. A line also depends on its structure: bonds 0.02 Å shorter moved one molecule's Hf 4f by 0.22 eV.", "substrate": {"about": "Its own lines are of a hole on one atom near the clean slab's middle, which is only 6 Å under its outermost atoms, moved by their initial-state shifts to the mean of that element's atoms there.", "binding_energy_eV": {"Si 2p3/2": {"r²SCAN": 103.25, "HSE06": 103.36, "PBEsol": 103.39}}, "standard_deviation_of_those_atoms'_levels_in_r²SCAN_eV": {"Si": 0.16}, "electronic_permittivity_in_the_slab's_middle_in_r²SCAN": 11.3, "change_of_the_vacuum_level_from_the_clean_face's_in_r²SCAN_eV": 1.34}, "lines": [{"line": "Si 2p3/2", "atom": "Si1", "which_is": "Si in Si2Cl6, bonded to 3 Cl and Si, and to N of the surface", "atoms_like_it_with_itself": 1, "bond_lengths_ang": {"Cl": [2.12, 2.13, 2.13], "Si": [2.36], "surface N": [1.95]}, "height_over_the_clean_face's_outermost_heavy_atom_ang": 1.5, "binding_energy_eV": {"r²SCAN": 106.72, "HSE06": 106.88, "PBEsol": 106.52}, "shifts": [{"from": "the substrate's own line", "eV": {"r²SCAN": 3.47, "HSE06": 3.52, "PBEsol": 3.13}, "initial-state_part_in_r²SCAN_eV": 2.4, "final-state_part_in_r²SCAN_eV": 1.07}, {"from": "free Si2Cl6's Si bonded to 3 Cl and Si", "eV": {"r²SCAN": -2.46, "HSE06": -2.42, "PBEsol": -2.53}, "initial-state_part_in_r²SCAN_eV": -0.94, "final-state_part_in_r²SCAN_eV": -1.52}], "in_r²SCAN": {"bader_charge_without_and_with_the_hole_e": [2.4, 1.36], "species'_gain_of_bader_electrons_with_the_hole": 0.35, "correction_for_the_hole's_images_already_included_eV": 3.23}}, {"line": "Cl 2p3/2", "atom": "Cl2", "which_is": "Cl in Si2Cl6, bonded to Si", "atoms_like_it_with_itself": 6, "bond_lengths_ang": {"Si": [2.13]}, "height_over_the_clean_face's_outermost_heavy_atom_ang": 2.4, "binding_energy_eV": {"r²SCAN": 203.5, "HSE06": 203.5, "PBEsol": 203.46}, "shifts": [{"from": "free Si2Cl6's Cl bonded to Si", "eV": {"r²SCAN": -2.95, "HSE06": -2.96, "PBEsol": -2.96}, "initial-state_part_in_r²SCAN_eV": -1.52, "final-state_part_in_r²SCAN_eV": -1.43}], "in_r²SCAN": {"bader_charge_without_and_with_the_hole_e": [-0.74, -0.01], "species'_gain_of_bader_electrons_with_the_hole": 0.13, "range_of_the_like_atoms'_initial-state_shifts_from_this_one_eV": [-0.14, 0.21], "correction_for_the_hole's_images_already_included_eV": 3.32}}, {"line": "Si 2p3/2", "atom": "Si3", "which_is": "Si in Si2Cl6, bonded to 3 Cl and Si", "atoms_like_it_with_itself": 1, "bond_lengths_ang": {"Cl": [2.04, 2.05, 2.07], "Si": [2.36]}, "height_over_the_clean_face's_outermost_heavy_atom_ang": 3.4, "binding_energy_eV": {"r²SCAN": 106.34, "HSE06": 106.45, "PBEsol": 106.22}, "shifts": [{"from": "the substrate's own line", "eV": {"r²SCAN": 3.09, "HSE06": 3.09, "PBEsol": 2.83}, "initial-state_part_in_r²SCAN_eV": 1.59, "final-state_part_in_r²SCAN_eV": 1.5}, {"from": "free Si2Cl6's Si bonded to 3 Cl and Si", "eV": {"r²SCAN": -2.84, "HSE06": -2.85, "PBEsol": -2.84}, "initial-state_part_in_r²SCAN_eV": -1.75, "final-state_part_in_r²SCAN_eV": -1.09}], "in_r²SCAN": {"bader_charge_without_and_with_the_hole_e": [1.99, 1.38], "species'_gain_of_bader_electrons_with_the_hole": 0.1, "correction_for_the_hole's_images_already_included_eV": 3.51}}, {"line": "N 1s", "atom": "N4", "which_is": "surface N bonded to 2 H and Si, and to Si of the species", "atoms_like_it_with_itself": 1, "bond_lengths_ang": {"H": [1.02, 1.03], "Si": [1.87], "species Si": [1.95]}, "hydrogen_bonds": ["donated to N, 2.23 Å from the H"], "height_over_the_clean_face's_outermost_heavy_atom_ang": -0.1, "binding_energy_eV": {"r²SCAN": 403.79, "HSE06": 403.85, "PBEsol": 403.7}, "in_r²SCAN": {"bader_charge_without_and_with_the_hole_e": [-1.7, -1.5], "correction_for_the_hole's_images_already_included_eV": 2.92}}], "agreement_of_the_functionals": {"shifts_whose_sign_they_agree_on": 5, "shifts_whose_sign_they_disagree_on": 0, "their_mean_span": "0.16 eV, or 5% of the shifts' mean size"}, "clean_face's_top_atoms'_binding_energies_in_r²SCAN_eV": ["N bonded to 2 H and Si, 0.0 Å deep: 402.50", "Si bonded to N and 3 Si, 1.7 Å deep: 103.94", "Si bonded to H and 3 Si, 1.7 Å deep: 103.53", "Si bonded to 4 Si, 2.9 Å deep: 103.11"], "structure": {"about": "In Å, with z along the outward normal. The atoms with lines are numbered, and the rest of the species and the slab's nearest atoms follow.", "cell_ang": [[10.872, 0.0, 0.0], [0.0, 10.872, 0.0], [0.0, 0.0, 26.0]], "atoms": ["Si1 0.00 0.00 0.00", "Cl2 -1.74 -0.77 0.94", "Si3 0.53 1.23 1.95", "N4 -0.55 -1.03 -1.57", "Cl 1.85 -1.05 -0.02", "Cl -0.19 1.75 -1.20", "Cl 0.81 -0.02 3.55", "Cl 2.26 2.34 1.76", "Cl -0.96 2.55 2.41", "H -1.42 -0.57 -1.84", "H -0.89 -1.95 -1.24", "Si 0.34 -1.35 -3.18", "H 3.09 1.28 -0.70", "H 2.54 2.74 -1.19", "H -3.10 2.01 -1.72", "H 2.40 -3.49 -1.73", "H -0.27 4.80 -1.73", "N -2.49 -3.48 -1.46", "H -3.22 -2.80 -1.26", "Si -1.43 -2.28 -4.43", "N 3.16 1.97 -1.43"]}, "run_times": ["the ground state of a slab in VASP, in PBEsol and then r²SCAN, with its answer to a field (96 atoms): 703 s on 16 vCPUs (AMD EPYC).", "the ground state of a slab in VASP, in PBEsol and then r²SCAN and then HSE06 (96 atoms): 478 s on 16 vCPUs (AMD EPYC).", "a core hole of a slab in VASP, in PBEsol and then r²SCAN, 4 runs (96 atoms): 228 to 379 s each on 16 vCPUs (AMD EPYC, Intel Xeon).", "a core hole of a slab in VASP, in PBEsol and then r²SCAN and then HSE06, 4 runs (96 atoms): 409 to 738 s each on 16 vCPUs (AMD EPYC)."]}